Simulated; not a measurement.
{"material": "Au on CdTe(001)", "family": "semiconductors under one contact", "design": {"semiconductor": "CdTe", "face": "(001)", "contact": "Au"}, "name": "Au on CdTe(001)", "semiconductor": "CdTe", "semiconductor_face": "(001)", "contact": "Au", "contact_structure": "fcc", "contact_space_group": "Fm-3m", "spin": "none, so any magnetic order is left out", "terminating_element": null, "segregated_element": null, "method": "Periodic cells of alternating semiconductor and contact, each with two interfaces and its own orientation of the contact, which takes the strain. The learned potential PET-MAD chose each cell's endings and arrangement. Our DFT code then relaxed all but the semiconductor's middle in r²SCAN (PAW, 480 eV). A barrier joins r²SCAN's Fermi level to the bulk's HSE06 band edges through the electrostatic potential in that middle, with spin–orbit coupling in the valence edge. It and the interface energy are means of the cell's two interfaces. The interface energy is against the bulk semiconductor and the strained contact, whose strain energy is the learned potential's, at the chemical potentials given, and against the pure element for any added atoms. A relaxation has settled once its forces are under 0.12 eV/Å and the next step promises under 0.03 eV, or once they are under 0.35 eV/Å and two steps have gained under 0.03 eV.", "check_against_measurements": {"summary": "The calculated electron barriers were compared with 84 published values, for cleanly laid metals and a few silicides on 16 semiconductors, and their difference between two semiconductors under one contact was 0.42 eV off (root mean square), or 0.38 eV without two partly finished cases. Diamond, SiC, GaN and ZnO were then set aside, as their barriers had been 0.6 to 1.2 eV off in separate checks of changing the contact, and on the other eleven it was 0.30 eV off, against 0.58 eV for predicting none, with barriers that were 0.16 eV too low on average, and nearly 0.4 eV on ZnS, ZnTe and CdTe. The difference between two contacts on one III–V crystal was worse than predicting none, and so was that between two nitrides or other such compounds on Si or Ge. On Ge, counting a later comparison, six of the seven contacts that were calculated under 0.35 eV measure 0.49 to 0.60. The ordered alloys, InAs, GaSb, AlSb, AlP, BP, BAs, BeTe, CdSe, the polar faces of CdS, compound contacts on any of these but Si and Ge, hole barriers, interface energies and the effect of changing the face are unchecked.", "properties": {"electron barrier": {"bar": "missed, with an error in a change of 0.42 eV, against a bar of 0.40 and 1.50 for predicting no change, once two partly finished cases are counted", "least_change_taken_as_resolved": "0.45 eV"}}, "failed": {"a barrier's change between two contacts on one III–V crystal": "an error in a change of 0.22 eV, against a bar of 0.40 and 0.17 for predicting no change", "a barrier's change between two nitrides or other such compounds on Si or Ge": "an error in a change of 0.36 eV, against a bar of 0.40 and 0.26 for predicting no change"}}, "notes": ["every interface is clean and at 0 K; the search lets the outer 3 to 4 Å of each crystal mix, which for a reactive metal can take up most or all of the contact, as that may be only 11 Å thick", "the search is short and can miss the lowest arrangement, and the barriers have no image lowering or band bending", "the k-mesh is shifted to leave out the zone's centre, so states at a band's very edge aren't sampled; a negative barrier means that the Fermi level lies in the band, and its size is rough", "VASP supplied the band edges' small steps from the k-mesh to the true extrema, and the spin–orbit shift"], "caution": "Some of these results are doubtful; see the notes after them.", "electron_barrier_eV": 0.43, "hole_barrier_eV": 0.82, "hse06_band_gap_eV": 1.24, "interface_energy_J_per_m2": 0.69, "values_are": "means over the cells", "cells_without_a_result": 0, "barrier_standard_error_eV": 0.19, "barrier_standard_error_is": "from the difference between a cell's two interfaces", "chemical_potentials_against_the_elements_eV": {"Cd": -0.57, "Te": -0.57, "Au": 0.0}, "cells": [{"contact_face": "(100)", "contact_strains_percent": [0.6, 0.6], "area_angstrom2": 43.0, "formula": "Au32Cd16Te14", "electron_barrier_eV": 0.43, "hole_barrier_eV": 0.82, "interface_energy_J_per_m2": 0.69, "rough_electron_barriers_at_the_semiconductors_upper_and_lower_faces_from_the_field_in_its_middle_eV": [0.61, 0.24], "k_mesh": [4, 4, 1], "largest_force_eV_per_angstrom": 0.046, "relaxation_settled": true, "thickest_mixed_layer_angstrom": 1.9, "contact_atoms": 32, "contact_atoms_over_3.6_angstrom_from_the_semiconductors": 16, "structure_from_the_learned_potential": {"lattice_angstrom": [[4.639, 4.639, 0.0], [-4.639, 4.639, 0.0], [0.353, 1.724, 37.762]], "species": ["Au", "Au", "Au", "Au", "Au", "Au", "Au", "Cd", "Cd", "Te", "Te", "Cd", "Cd", "Te", "Te", "Cd", "Cd", "Te", "Te", "Cd", "Cd", "Te", "Te", "Cd", "Cd", "Te", "Te", "Cd", "Cd", "Te", "Te", "Cd", "Cd", "Te", "Te", "Cd", "Au", "Au", "Cd", "Au", "Au", "Au", "Au", "Au", "Au", "Au", "Au", "Au", "Au", "Au", "Au", "Au", "Au", "Au", "Au", "Au", "Au", "Au", "Au", "Au", "Au", "Au"], "cartesian_positions_angstrom": [[-0.6, 5.392, -12.552], [0.473, 8.234, -12.513], [2.293, 4.524, -12.488], [1.281, 1.663, -12.416], [-1.44, 2.662, -12.432], [-1.522, 7.192, -10.59], [1.396, 6.355, -10.529], [0.371, 3.761, -10.476], [-0.487, 0.56, -10.297], [0.045, 7.245, -8.285], [0.009, 2.328, -8.114], [-2.32, 2.325, -6.527], [2.4, 2.286, -6.58], [-2.32, 4.639, -4.92], [2.32, 4.639, -4.92], [4.639, 4.639, -3.28], [0.0, 4.639, -3.28], [0.0, 2.32, -1.64], [0.0, 6.959, -1.64], [2.32, 6.959, 0.0], [2.32, 2.32, 0.0], [-2.32, 4.639, 1.64], [2.32, 4.639, 1.64], [4.639, 4.639, 3.28], [0.0, 4.639, 3.28], [0.0, 2.32, 4.92], [0.0, 6.959, 4.92], [2.327, 6.891, 6.57], [2.315, 2.386, 6.552], [-2.33, 4.647, 8.104], [2.321, 4.626, 8.288], [-0.104, 4.732, 9.815], [0.11, 9.168, 9.846], [-0.139, 2.315, 11.362], [0.045, 6.933, 11.6], [2.089, 3.158, 12.872], [2.413, 6.252, 13.001], [0.707, 5.184, 14.851], [-2.988, 3.53, 14.857], [-0.155, 2.426, 14.873], [3.543, 4.377, 14.887], [-1.975, 6.152, 15.026], [-0.137, 7.157, 16.945], [-1.052, 4.315, 16.958], [2.595, 6.225, 16.992], [-3.92, 5.278, 16.993], [1.679, 3.416, 16.992], [0.758, 5.307, 19.046], [-0.171, 2.505, 19.072], [3.53, 4.347, 19.052], [-2.024, 6.203, 19.031], [-2.946, 3.446, 19.042], [-1.095, 4.367, 21.12], [2.611, 6.222, 21.13], [1.684, 3.442, 21.119], [-3.883, 5.283, 21.119], [-0.178, 7.151, 21.12], [-2.951, 3.428, 23.188], [0.754, 5.285, 23.204], [-0.158, 2.52, 23.191], [3.524, 4.38, 23.197], [-2.033, 6.218, 23.167]]}, "structure_relaxed_in_r2scan": {"lattice_angstrom": [[4.639, 4.639, 0.0], [-4.639, 4.639, 0.0], [0.36, 1.783, 37.688]], "species": ["Au", "Au", "Au", "Au", "Au", "Au", "Au", "Cd", "Cd", "Te", "Te", "Cd", "Cd", "Te", "Te", "Cd", "Cd", "Te", "Te", "Cd", "Cd", "Te", "Te", "Cd", "Cd", "Te", "Te", "Cd", "Cd", "Te", "Te", "Cd", "Cd", "Te", "Te", "Cd", "Au", "Au", "Cd", "Au", "Au", "Au", "Au", "Au", "Au", "Au", "Au", "Au", "Au", "Au", "Au", "Au", "Au", "Au", "Au", "Au", "Au", "Au", "Au", "Au", "Au", "Au"], "cartesian_positions_angstrom": [[-0.616, 5.348, -12.553], [0.484, 8.2, -12.525], [2.296, 4.507, -12.495], [1.279, 1.614, -12.401], [-1.446, 2.636, -12.414], [-1.504, 7.204, -10.61], [1.417, 6.305, -10.498], [0.383, 3.727, -10.486], [-0.497, 0.553, -10.311], [0.035, 7.263, -8.284], [0.017, 2.312, -8.113], [-2.329, 2.318, -6.537], [2.413, 2.28, -6.581], [-2.32, 4.639, -4.92], [2.32, 4.639, -4.92], [4.639, 4.639, -3.28], [0.0, 4.639, -3.28], [0.0, 2.32, -1.64], [0.0, 6.959, -1.64], [2.32, 6.959, 0.0], [2.32, 2.32, 0.0], [-2.32, 4.639, 1.64], [2.32, 4.639, 1.64], [4.639, 4.639, 3.28], [0.0, 4.639, 3.28], [0.0, 2.32, 4.92], [0.0, 6.959, 4.92], [2.325, 6.892, 6.582], [2.313, 2.377, 6.563], [-2.316, 4.644, 8.12], [2.33, 4.621, 8.283], [-0.086, 4.722, 9.841], [0.114, 9.172, 9.86], [-0.132, 2.305, 11.377], [0.065, 6.937, 11.59], [2.12, 3.151, 12.863], [2.419, 6.154, 13.004], [0.675, 5.163, 14.869], [-2.991, 3.496, 14.87], [-0.157, 2.433, 14.901], [3.51, 4.381, 14.937], [-2.014, 6.182, 15.095], [-0.135, 7.167, 16.974], [-1.048, 4.316, 16.978], [2.577, 6.229, 17.017], [-3.932, 5.266, 17.025], [1.668, 3.418, 17.06], [0.759, 5.307, 19.055], [-0.177, 2.504, 19.075], [3.523, 4.347, 19.058], [-2.021, 6.199, 19.055], [-2.943, 3.454, 19.06], [-1.092, 4.371, 21.093], [2.608, 6.226, 21.106], [1.683, 3.448, 21.11], [-3.886, 5.287, 21.088], [-0.177, 7.163, 21.096], [-2.957, 3.431, 23.129], [0.753, 5.298, 23.138], [-0.163, 2.536, 23.116], [3.53, 4.406, 23.148], [-2.03, 6.229, 23.093]]}}], "notes_on_the_results": {"notes": ["the chemical potentials given are in the middle of the range that the two crystals allow; the search could add or remove atoms at those, as if from a reservoir, and the interface energy includes what that gained; had the two crystals been their only source, with pure elements left over, the same cells would give about 0.9 J/m², or less if those elements reacted in turn", "in its cell the two crystals have mixed, so the interface isn't abrupt: the barrier there is that of the mixed layer found, and not of the contact's own crystal and face, and the interface energy includes the heat of that reaction, as far as this thin cell and short search let it go", "the calculated gap is 0.2 to 0.4 eV narrower than the measured one"]}, "run_times": ["structure search with the learned potential PET-MAD (62 atoms): 287 s on 16 vCPUs (AMD EPYC).", "r²SCAN relaxation in our DFT code (62 atoms): 49 s on 16 vCPUs (AMD EPYC).", "r²SCAN single point in our DFT code (62 atoms): 195 s on 16 vCPUs (AMD EPYC)."]}